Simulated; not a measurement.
{"formula": "YNi4Zn", "space_group": "F-43m", "property": "optical response and colour of a metal", "method": {"name": "r²SCAN", "program": "dft", "known_error": "In our tests on 21 metals, its reflectance near 633 nm missed the measured one by 4 percentage points in the median, but by 19 to 28 in copper, TiN and AuAl₂, and in an earlier test by 38 in VN."}, "notes": ["The spectrum is that of independent particles, without local fields or spin–orbit coupling. The free electrons' damping isn't calculated, but taken as 0.1 eV. The transitions between bands are smeared by 0.1 eV, and their lifetimes, which would smooth peaks and dips, are left out.", "A reflectance is a flat surface's at normal incidence, and the colour is that of its mirror reflection in daylight. They and ε are means over polarisations. The film is free-standing and has that mean ε, and the sunlight is AM1.5G. The sphere is far smaller than the wavelength, and a value for a range is a mean over photon energy.", "The lowest plasmon is taken as the first energy at which ε₁ rises through zero with an ε₂ under 2, or under 5 if that zero is sharp. The strongest peak of energy loss can lie far higher. Over 8 eV ε₁ often grazes zero, so the plasmon can be many eV wide, and another zero could have counted. Its energy hasn't been tested against measurement."], "values": {"unscreened_plasma_energy_of_free_electrons_eV": 3.78, "lowest_plasmon_eV": 10.06, "interband_onset_eV": null, "reflectance_percent": {"450 nm": 47, "550 nm": 63, "633 nm": 69, "650 nm": 69}, "permittivity_at_633_nm": {"ε1": -14, "ε2": 21}, "interband_ε2": {"0.5 eV": 56, "0.75 eV": 81, "1 eV": 46, "1.25 eV": 39, "1.5 eV": 36, "2 eV": 18, "3 eV": 9.6, "5 eV": 8.1}, "plasmonic_quality_−ε1/ε2_at_633_nm": 0.67, "colour_CIELAB": {"L*": 83, "a*": 0, "b*": 15, "C*": 15}, "sunlight_absorbed_by_an_opaque_piece_percent": 37, "daylight_through_a_10_nm_film_percent": 29, "absorption_of_a_small_sphere_in_water_um2_per_um3": {"400 to 700 nm": 21, "700 to 1350 nm": 3.9}, "mean_interband_ε2_from_800_to_2500_nm": 54}, "structure": {"cell": {"a": 6.848}, "sites": [["Y", "4a", 0, 0, 0], ["Ni", "16e", 0.6234, 0.6234, 0.6234], ["Zn", "4c", 0.25, 0.25, 0.25]], "relaxed_in": "r²SCAN", "starting_structure": "a calculated one from the Alexandria database"}, "ground_state": {"method": "r²SCAN", "program": "dft", "energy_above_hull_meV_per_atom": 16, "magnetic_order": "none"}, "notes_on_the_results": {"notes": ["The mean ε₁ first rises through zero at 0.40 eV, but with an ε₂ of 48 that is too damped to count as a plasmon. The lowest zero that is sharp, or has little loss, is the plasmon at 10.06 eV.", "Up to 8 eV, the mean ε₂ of the transitions between bands has local peaks of 87 at 0.7 eV and 13 at 4.4 eV. It is already over 1 at 0.3 eV, the lowest energy that is looked at, so no onset is given. A clear window, in which it stays under 1 just above the plasmon, is looked for only where the plasmon lies under 5 eV.", "Between 0.5 and 5 eV, a small sphere of it in water absorbs with its most prominent peak at 4.06 eV, where its cross-section for each volume is 40 μm² per μm³ and ε is 0.41 + 9.1i. By 5 eV that cross-section has risen further, to 60. The sphere's plasmon needs ε₁ near −3.5 and a small ε₂.", "The remaining notes are on the crystal's structure and ground state.", "The crystal lies 16 meV per atom above another structure of this formula, one built by analogy with a form of TbNi₄Al, in space group Cmmm."]}, "run_times": {"this_property": ["r²SCAN single point with independent-particle optics (6 atoms, 9×9×9 k-mesh, 51 empty bands, k·p interpolation between the k-points): 2.3 min on 4 vCPUs (AMD EPYC)."]}}